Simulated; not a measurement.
{"material": "amorphous Si₇₃H₁₆B₁₁ at 2.262 g/cm³", "family": "covalent amorphous films", "design": {"base": "Si", "second": "B", "second_percent": 11, "third": "H", "third_percent": 16, "fourth": null, "fourth_percent": 0, "packing": 100}, "nominal_atomic_percent": {"B": 11.0, "H": 16.0, "Si": 73.0}, "method": "One cell of this glass, which learned potentials quenched from the melt and DFT then relaxed. One cell's values scatter about the glass's. Springs hindered gas molecules from forming while it was hot, and where there is Si they also hinder any O from bonding to C or H. The density is an input. So fast a quench leaves far more dangling bonds than a real film has, and the composition may really crystallise or unmix. VASP then calculated the cells in r²SCAN+rVV10 at one k-point, without spin. A cell counts as relaxed if no force is over 0.15 eV/Å. A learned potential proposes how the ions follow a strain or a field, and directions in which it slides are pinned. That can leave one cell's modulus a fifth too high. The moduli are Voigt's averages, an upper bound. Neighbours are counted within 0.4 Å of the sum of their covalent radii but not across four-membered rings, and their means are over the atoms other than hydrogen. The mean bond length averages each kind of bond's median, and leaves out bonds to hydrogen. The formation energy is from the elements' crystals and molecules, whose runs had their own cutoff and k-meshes, with no correction. The electrons' responses are plain r²SCAN's. The spectrum is of independent electrons on a finer mesh, with the empty bands raised by HSE06's shift. The index is at 633 nm, from ε∞ in a finite field, with that spectrum's dispersion. A defect's absorption can pull a cell's index below √ε∞.", "check_against_measurements": {"summary": "Against measurements on deposited films, at their measured densities, this method's mean error, and its root-mean-square error in a change, were: Young's modulus 15% high and 31% (9 cases, and 4 with no value); index 31% high and 76% (10 cases, and 7 with no value); dielectric constant κ 4% low and 23% (13 cases, and 1 with no value). Over amorphous materials of all sorts, they were 1% high and 2% for 50 bond lengths, and 1% high and 13% for 53 coordination numbers. The index did no better than predicting no change. No formation energy or thermal conductivity was compared.", "properties": {"Young's modulus": {"bar": "missed, with an error in a change of 31%, against a bar of 22% and 143% for predicting no change", "least_change_taken_as_resolved": "37%"}, "dielectric constant κ": {"bar": "missed, with an error in a change of 23%, against a bar of 15% and 40% for predicting no change", "least_change_taken_as_resolved": "27%"}, "mean bond length": {"bar": "missed, with an error in a change of 2.7% among films, against a bar of 2% and 22% for predicting no change", "least_change_taken_as_resolved": "4%"}, "mean coordination number": {"bar": "missed, with an error in a change of 13% (15% among films), against a bar of 10% and 69% for predicting no change", "least_change_taken_as_resolved": "17%"}}, "failed": {"refractive index": "an error in a change of 76%, against a bar of 3.5% and 18% for predicting no change"}}, "atoms_in_the_cell": {"B": 12, "H": 18, "Si": 81}, "density_g_per_cm3": 2.262, "youngs_modulus_gpa": 116.96, "mean_coordination": 4.129, "mean_bond_length_angstrom": 2.273, "formation_energy_ev_per_atom": 0.255, "pressure_gpa": 0.839, "bulk_modulus_gpa": 79.258, "shear_modulus_gpa": 46.633, "failures": [], "structure_from_the_learned_potential": {"cubic_cell_side_angstrom": 12.116, "positions_angstrom": {"B": [[5.529, 8.812, 5.373], [8.436, 5.288, 3.632], [9.409, 1.361, 2.904], [4.463, 9.121, 6.737], [6.203, 7.226, 5.564], [3.083, 11.533, 1.464], [3.824, 8.743, 5.143], [4.874, 7.518, 4.392], [5.559, 8.586, 0.656], [8.05, 4.132, 4.932], [10.846, 10.513, 4.145], [6.013, 8.275, 6.924]], "H": [[7.853, 12.005, 0.903], [5.863, 0.517, 12.021], [6.965, 10.706, 2.762], [6.736, 1.049, 7.923], [6.133, 9.721, 4.889], [6.532, 7.875, 0.45], [8.711, 9.368, 5.932], [4.311, 11.516, 1.488], [5.721, 4.998, 3.518], [4.869, 10.537, 3.436], [6.931, 8.726, 7.548], [9.457, 2.495, 3.301], [7.272, 4.674, 5.778], [5.295, 4.58, 6.033], [2.641, 0.255, 2.226], [6.33, 5.184, 7.436], [5.784, 9.75, 0.838], [6.543, 11.635, 4.309]], "Si": [[0.787, 9.649, 7.142], [2.185, 9.1, 4.023], [4.871, 10.408, 9.908], [9.577, 6.753, 7.087], [8.99, 9.41, 1.045], [11.103, 8.298, 8.039], [3.226, 6.154, 7.092], [0.623, 10.528, 4.938], [9.9, 4.042, 0.005], [2.324, 4.112, 7.646], [9.317, 7.073, 0.63], [9.963, 7.094, 3.949], [10.829, 10.498, 2.145], [3.994, 2.458, 7.731], [3.534, 3.824, 3.934], [1.644, 11.21, 10.364], [2.596, 4.523, 11.21], [11.442, 6.342, 5.578], [11.971, 6.744, 9.64], [9.369, 3.261, 6.231], [2.815, 9.141, 10.134], [9.155, 11.616, 8.192], [0.258, 9.371, 0.761], [3.266, 0.299, 7.138], [9.704, 5.163, 2.108], [1.844, 2.204, 4.199], [11.363, 3.067, 9.289], [11.629, 10.725, 11.018], [6.98, 11.801, 7.345], [5.879, 7.796, 2.617], [10.107, 9.843, 9.439], [7.591, 9.371, 2.901], [9.294, 9.305, 4.56], [4.304, 3.103, 1.816], [7.799, 2.972, 0.07], [2.387, 9.672, 1.713], [4.889, 10.816, 7.63], [10.883, 0.721, 1.737], [12.061, 1.478, 7.672], [11.21, 7.488, 1.892], [0.982, 4.674, 9.438], [10.531, 0.567, 11.548], [3.631, 8.228, 0.35], [6.709, 5.641, 2.586], [7.649, 2.308, 9.935], [4.891, 0.502, 10.891], [8.533, 5.856, 9.078], [6.271, 6.531, 9.71], [7.845, 1.174, 1.658], [1.29, 11.74, 8.169], [3.414, 6.145, 4.775], [2.504, 0.084, 4.915], [8.297, 9.959, 10.972], [5.753, 1.519, 2.748], [11.689, 4.141, 2.893], [2.799, 0.461, 11.856], [8.565, 0.198, 10.329], [4.983, 4.672, 10.745], [5.995, 4.336, 0.723], [2.802, 8.414, 7.666], [2.303, 6.315, 0.528], [0.838, 6.017, 2.331], [1.106, 7.806, 11.282], [7.943, 6.309, 5.323], [10.091, 0.991, 6.573], [0.95, 2.958, 6.194], [1.292, 6.991, 4.361], [4.225, 11.861, 3.283], [6.812, 2.475, 4.641], [2.265, 2.611, 0.479], [5.351, 2.528, 9.666], [0.609, 2.203, 2.151], [7.477, 0.287, 5.17], [4.923, 3.186, 5.721], [11.342, 4.092, 5.239], [10.034, 6.047, 10.818], [9.123, 3.636, 8.574], [5.467, 6.401, 7.529], [9.733, 0.075, 4.459], [11.664, 2.576, 11.546], [6.282, 8.726, 10.768]]}}, "structure_relaxed_by_dft": {"cubic_cell_side_angstrom": 12.116, "positions_angstrom": {"B": [[5.513, 8.823, 5.374], [8.465, 5.281, 3.655], [9.475, 1.397, 2.906], [4.458, 9.117, 6.724], [6.196, 7.228, 5.539], [2.793, 11.629, 1.571], [3.829, 8.783, 5.109], [4.889, 7.557, 4.337], [5.582, 8.585, 0.647], [8.078, 4.103, 4.967], [10.809, 10.488, 4.175], [6.02, 8.246, 6.9]], "H": [[7.862, 11.993, 0.925], [5.88, 0.452, 12.092], [6.956, 10.734, 2.783], [6.724, 0.996, 7.955], [6.12, 9.74, 4.908], [6.565, 7.87, 0.394], [8.64, 9.354, 5.948], [3.949, 0.013, 1.658], [5.751, 4.987, 3.516], [4.878, 10.537, 3.25], [6.928, 8.667, 7.567], [9.533, 2.557, 3.24], [7.288, 4.703, 5.787], [5.256, 4.566, 6.026], [1.94, 0.14, 2.146], [6.319, 5.204, 7.376], [5.79, 9.766, 0.816], [6.515, 11.653, 4.353]], "Si": [[0.799, 9.651, 7.12], [2.161, 9.094, 4.029], [4.908, 10.397, 9.911], [9.637, 6.749, 7.067], [9.02, 9.45, 1.067], [11.129, 8.296, 8.059], [3.231, 6.159, 7.12], [0.605, 10.549, 4.925], [9.81, 4.083, 0.004], [2.358, 4.107, 7.65], [9.338, 7.12, 0.641], [9.971, 7.089, 3.996], [10.876, 10.496, 2.19], [4.006, 2.441, 7.747], [3.559, 3.859, 3.939], [1.65, 11.224, 10.34], [2.642, 4.547, 11.196], [11.467, 6.249, 5.574], [12.027, 6.738, 9.646], [9.4, 3.213, 6.251], [2.846, 9.152, 10.093], [9.172, 11.554, 8.173], [0.298, 9.36, 0.781], [3.245, 0.325, 7.087], [9.669, 5.166, 2.08], [1.812, 2.292, 4.1], [11.453, 3.05, 9.302], [11.652, 10.695, 11.012], [6.988, 11.759, 7.35], [5.929, 7.797, 2.581], [10.123, 9.81, 9.445], [7.608, 9.409, 2.893], [9.268, 9.278, 4.593], [4.373, 3.139, 1.853], [7.771, 2.93, 0.062], [2.436, 9.677, 1.722], [4.859, 10.829, 7.616], [10.893, 0.716, 1.705], [12.085, 1.473, 7.647], [11.206, 7.54, 1.936], [1.022, 4.673, 9.436], [10.427, 0.416, 11.572], [3.658, 8.199, 0.377], [6.733, 5.642, 2.581], [7.681, 2.276, 9.921], [4.93, 0.457, 10.938], [8.608, 5.829, 9.095], [6.334, 6.485, 9.719], [7.87, 1.169, 1.677], [1.295, 11.741, 8.15], [3.453, 6.149, 4.796], [2.439, 0.143, 4.827], [8.321, 9.925, 10.977], [5.781, 1.527, 2.786], [11.68, 4.154, 2.861], [2.812, 0.431, 11.866], [8.515, 0.135, 10.287], [5.017, 4.662, 10.741], [6.028, 4.352, 0.721], [2.783, 8.418, 7.69], [2.332, 6.295, 0.578], [0.834, 6.056, 2.373], [1.172, 7.8, 11.299], [7.94, 6.27, 5.335], [10.1, 0.955, 6.583], [1.011, 2.95, 6.177], [1.324, 6.974, 4.423], [4.23, 11.868, 3.3], [6.842, 2.451, 4.677], [2.486, 2.631, 0.48], [5.387, 2.5, 9.68], [0.559, 2.337, 1.848], [7.51, 0.26, 5.185], [4.929, 3.156, 5.73], [11.361, 4.009, 5.218], [10.086, 6.08, 10.851], [9.198, 3.611, 8.596], [5.456, 6.406, 7.585], [9.748, 0.095, 4.454], [11.385, 2.487, 11.553], [6.33, 8.678, 10.77]]}}, "run_times": ["melt and quenches on learned NEPs in LAMMPS, and an anneal on PET-MAD-S 1.6, 6 runs (111 to 112 atoms): 2,701 to 2,792 s each on 4 vCPUs (Intel Xeon).", "r²SCAN+rVV10 relaxation in VASP, 6 runs (111 to 112 atoms): 260 to 1,132 s each on 16 vCPUs (AMD EPYC, Intel Xeon).", "r²SCAN response to a field in VASP, 2 runs (111 to 112 atoms): 1,750 to 3,925 s each on 16 vCPUs (AMD EPYC).", "r²SCAN+rVV10 force constants in VASP (112 atoms): 281 s on 16 vCPUs (Intel Xeon).", "r²SCAN+rVV10 elastic constants in VASP, 6 runs (111 to 112 atoms): 452 to 1,331 s each on 16 vCPUs (AMD EPYC, Intel Xeon).", "HSE06 levels in VASP, 4 runs (111 to 112 atoms): 49 to 68 s each on 16 vCPUs (Intel Xeon).", "r²SCAN optical spectrum in VASP, 4 runs (111 to 112 atoms): 251 to 594 s each on 16 vCPUs (AMD EPYC, Intel Xeon).", "r²SCAN response to a field in VASP, with no result, 2 runs: 40 to 68 s each on 16 vCPUs (AMD EPYC, Intel Xeon).", "r²SCAN+rVV10 force constants in VASP, with no result: 346 s on 16 vCPUs (AMD EPYC)."]}